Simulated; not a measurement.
{"formula": "CaAu2GeSe2S2", "space_group": "C2", "property": "band gap", "method": {"name": "HSE06, without phonons or spin–orbit coupling, but for the values that name the coupling", "program": "dft", "known_error": "In our tests on 150 semiconductors to which it gave 1 to 4 eV, HSE06 missed the measured gap by 0.3 eV on average, and was up to about 1 eV too narrow in ionic ones."}, "notes": ["The change that spin–orbit coupling makes to the gap is from HSE06 made self-consistent with it.", "In our tests on 16 gaps under 4 eV, HSE06 with the coupling was 0.2 eV narrower than measured on average, and it can be 1 eV narrower in an ionic crystal.", "Coordinates of k are in the reciprocal axes of the conventional cell."], "structure": {"cell": {"a": 10.697, "b": 7.042, "c": 6.424, "beta": 125.86}, "sites": [["Ca", "2a", 0, 0, 0], ["Au", "2b", 0, 0.287, 0.5], ["Au", "2b", 0, 0.7168, 0.5], ["Ge", "2a", 0, 0.513, 0], ["Se", "4c", 0.1667, 0.3127, 0.9663], ["S", "4c", 0.1487, 0.7007, 0.3454]], "relaxed_in": "r²SCAN+rVV10", "starting_structure": "a calculated one from the Open Quantum Materials Database"}, "values": {"band_gap_eV": 1.71, "gap_type": "indirect", "valence_top_at": "zone-boundary point k = (1, 0, 0)", "conduction_bottom_at": "Γ", "least_direct_gap_eV": 1.95, "least_direct_gap_at": "zone-boundary point k = (1, 0, 0)", "band_gap_with_spin_orbit_eV": 1.64, "least_direct_gap_with_spin_orbit_eV": 1.89}, "ground_state": {"method": "r²SCAN+rVV10", "program": "dft", "energy_above_hull_meV_per_atom": 89, "band_gap_eV": 1.23, "band_gap_with_spin_orbit_eV": 1.16, "magnetic_order": "none"}, "run_times": {"this_property": ["HSE06 single point with band energies, 2 runs (8 atoms): 13 s (3×3×3 k-mesh, bands at 1 k-point) and 30 s (75 k-points, bands at 3 k-points) on 16 vCPUs (AMD EPYC).", "HSE06+SOC single point with band energies (8 atoms, 3×3×3 k-mesh, bands at 1 k-point): 72 s on 16 vCPUs (AMD EPYC).", "Together these used 31 vCPU-minutes."]}}